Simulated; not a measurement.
{"formula": "YRhIn4Ga", "space_group": "P4/mmm", "property": "optical response and colour of a metal", "method": {"name": "r²SCAN", "program": "dft", "known_error": "In our tests on 21 metals, its reflectance near 633 nm missed the measured one by 4 percentage points in the median, but by 19 to 28 in copper, TiN and AuAl₂, and in an earlier test by 38 in VN."}, "notes": ["The spectrum is that of independent particles, without local fields or spin–orbit coupling. The free electrons' damping isn't calculated, but taken as 0.1 eV. The transitions between bands are smeared by 0.1 eV, and their lifetimes, which would smooth peaks and dips, are left out.", "A reflectance is a flat surface's at normal incidence, and the colour is that of its mirror reflection in daylight. They and ε are means over polarisations. The film is free-standing and has that mean ε, and the sunlight is AM1.5G. The sphere is far smaller than the wavelength, and a value for a range is a mean over photon energy.", "The lowest plasmon is taken as the first energy at which ε₁ rises through zero with an ε₂ under 2, or under 5 if that zero is sharp. The strongest peak of energy loss can lie far higher. Over 8 eV ε₁ often grazes zero, so the plasmon can be many eV wide, and another zero could have counted. Its energy hasn't been tested against measurement."], "values": {"unscreened_plasma_energy_of_free_electrons_eV": 5.06, "least_unscreened_plasma_energy_over_polarisations_eV": 4.26, "polarisation_of_plasmon_and_onset": "across c", "lowest_plasmon_eV": 12.66, "interband_onset_eV": null, "reflectance_percent": {"450 nm": 59, "550 nm": 60, "633 nm": 61, "650 nm": 61}, "permittivity_at_633_nm": {"ε1": -4.2, "ε2": 25}, "interband_ε2": {"0.5 eV": 42, "0.75 eV": 36, "1 eV": 31, "1.25 eV": 28, "1.5 eV": 30, "2 eV": 25, "3 eV": 13, "5 eV": 6.6}, "plasmonic_quality_−ε1/ε2_at_633_nm": 0.17, "colour_CIELAB": {"L*": 82, "a*": -1, "b*": 1, "C*": 1}, "sunlight_absorbed_by_an_opaque_piece_percent": 37, "daylight_through_a_10_nm_film_percent": 18, "width_of_hyperbolic_range_eV": 0.0, "absorption_of_a_small_sphere_in_water_um2_per_um3": {"400 to 700 nm": 15, "700 to 1350 nm": 4.6}, "mean_interband_ε2_from_800_to_2500_nm": 33}, "structure": {"cell": {"a": 4.554, "c": 7.4}, "sites": [["Y", "1a", 0, 0, 0], ["Rh", "1b", 0, 0, 0.5], ["In", "4i", 0, 0.5, 0.2975], ["Ga", "1c", 0.5, 0.5, 0]], "relaxed_in": "r²SCAN", "starting_structure": "a calculated one from the Open Quantum Materials Database"}, "ground_state": {"method": "r²SCAN", "program": "dft", "energy_above_hull_meV_per_atom": 45, "magnetic_order": "none"}, "notes_on_the_results": {"notes": ["The free electrons' plasma energy is 5.06 eV (5.4 across c and 4.3 along c). The plasmon is given for light polarised across c, where the crystal conducts best. With the transitions between bands, the lowest plasmon lies at 12.66 eV, where that polarisation's ε₁ rises through zero and ε₂, with the free electrons' part, is 0.46.", "For light polarised across c, the ε₂ of the transitions between bands is already over 1 at 0.3 eV, the lowest energy that is looked at, so no onset is given. A clear window, in which it stays under 1 just above the plasmon, is looked for only where the plasmon lies under 5 eV.", "At 633 nm, depending on the polarisation, it reflects 60% across c and 63% along c, a contrast of 3 points.", "The absorption of a small sphere of it in water has no strong, clear peak between 0.5 and 5 eV, but rises to 79 μm² per μm³ by 5 eV. The sphere's plasmon needs ε₁ near −3.5 and a small ε₂.", "From 0.85 eV to 1.88 eV, ε₁ is negative for one polarisation and positive for another. But to count as hyperbolic it has to be larger in size than ε₂ in both, and no such range is 0.05 eV wide. Within that stretch it comes nearest at 1.48 eV, where ε is −6.2 + 30i across c and 7.0 + 34i along c."]}, "run_times": {"this_property": ["r²SCAN single point with independent-particle optics (7 atoms, 384 k-points, 192-point k-mesh for the optics, 102 bands, k·p interpolation between the k-points): 58 s on 4 vCPUs (AMD EPYC)."]}}